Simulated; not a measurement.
{"formula": "La2NI2F", "space_group": "Ibam", "property": "effective masses", "method": {"name": "r²SCAN+rVV10 without spin–orbit coupling or phonons, as the bare bands' conductivity masses, averaged over each edge's carriers at 300 K", "program": "The DFT code and BoltzTraP2 26.3.1", "known_error": "In our tests against HSE06 with spin–orbit coupling, r²SCAN's mean masses were 8% off for the electrons of 12 semiconductors and 13% off for the holes of nine, which were mostly too light."}, "notes": ["The layers lie in the ac plane.", "A carrier's mass is the harmonic mean over directions.", "The distance to the next band is the least at one k-point, among the states within 0.1 eV of the edge.", "Spin–orbit coupling on its heavy atoms can change the masses markedly.", "The remaining notes are on the crystal's structure and ground state.", "The gap of a halide in r²SCAN+rVV10 is typically 25 to 35% too narrow, by our tests.", "With spin–orbit coupling a gap in r²SCAN+rVV10 is usually too narrow, so it needn't be nearer the real one than the gap without."], "structure": {"cell": {"a": 6.004, "b": 17.929, "c": 5.967}, "sites": [["La", "8j", 0.2168, 0.0688, 0], ["N", "4a", 0, 0, 0.25], ["I", "8j", 0.2403, 0.3313, 0], ["F", "4b", 0.5, 0, 0.25]], "relaxed_in": "r²SCAN+rVV10", "starting_structure": "a calculated one from the Alexandria database"}, "values": {"electron_mass_mₑ": 0.77, "electron_masses_by_direction_mₑ": {"along a": 0.54, "along c": 0.55, "along b": 4.1}, "electron_mass_within_layers_mₑ": 0.54, "electron_density_of_states_mass_mₑ": 0.95, "effective_density_of_conduction_states_at_300_K_per_cm3": 2.3e+19, "conduction_bottom_at": "Γ", "distance_to_the_next_conduction_band_eV": 0.56, "hole_mass_mₑ": 1.6, "hole_masses_by_direction_mₑ": {"along c": 1.0, "along b": 1.6, "along a": 3.2}, "hole_mass_within_layers_mₑ": 1.6, "hole_density_of_states_mass_mₑ": 1.7, "effective_density_of_valence_states_at_300_K_per_cm3": 5.5e+19, "valence_top_at": "Γ", "distance_to_the_next_valence_band_eV": 0.0}, "ground_state": {"method": "r²SCAN+rVV10", "program": "dft", "energy_above_hull_meV_per_atom": 0, "magnetic_order": "none"}, "run_times": {"this_property": ["r²SCAN+rVV10 single point with band energies, 2 runs (12 atoms, 32 k-points): 8 s (bands at 23 k-points) and 15 s (bands at 32 k-points) on 4 vCPUs (AMD EPYC).", "r²SCAN+rVV10 single point with band energies, 4 runs (12 atoms, 32 k-points): from 20 s (bands at 152 k-points) to 33 s (bands at 320 k-points) on 16 vCPUs, summing to 98 s.", "BoltzTraP2, band interpolation and Boltzmann transport (12 atoms, 4 bands, 421 irreducible k-points): 10 s on 4 vCPUs (AMD EPYC).", "Together these used 28 vCPU-minutes."]}}